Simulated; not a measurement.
{"formula": "LaMgPd6", "space_group": "P4/mmm", "property": "Bader charges", "method": {"name": "r²SCAN, with Bader's analysis of the density", "program": "our DFT code", "known_error": "In our tests on over 100 crystals, our DFT code's and VASP's mean charges of an element differed by 0.01 e in the median, and by about 0.3 e at most, in perchlorates, where our DFT code's match a calculation with all the electrons."}, "notes": ["Sites are numbered by element in the order of the structure's list, and are given only where an element's atoms differ by 0.05 e or more.", "A Bader charge is not an oxidation state: in a salt it's usually smaller, and in an alloy it also counts how the atoms share the space.", "Our own script averages the atoms' charges, and gives any maximum of the density on a bond between two like atoms of a non-metal or metalloid to those atoms.", "Electrons between the atoms, as in an electride, count as an atom's unless the density has a maximum there."], "structure": {"cell": {"a": 4.133, "c": 7.93}, "sites": [["La", "1a", 0, 0, 0], ["Mg", "1b", 0, 0, 0.5], ["Pd", "1c", 0.5, 0.5, 0], ["Pd", "1d", 0.5, 0.5, 0.5], ["Pd", "4i", 0, 0.5, 0.269]], "relaxed_in": "r²SCAN", "starting_structure": "a calculated one from the Alexandria database"}, "values": {"mean_charges_e": {"La": 1.48, "Mg": 1.61, "Pd": -0.51}, "charges_of_unlike_sites_e": {"Pd1": -0.48, "Pd2": -0.43, "Pd3": -0.54}, "mean_basin_volumes_Å3": {"La": 17.8, "Mg": 5.5, "Pd": 18.7}}, "ground_state": {"method": "r²SCAN", "program": "our DFT code", "energy_above_hull_meV_per_atom": 25, "magnetic_order": "none"}, "run_times": {"this_property": ["Our DFT code, r²SCAN single point with Bader charges (8 atoms, 648 k-points): 19 s on 4 vCPUs (AMD EPYC)."]}}